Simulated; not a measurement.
{"formula": "PdPt2Ga2", "space_group": "R-3m", "property": "plasma frequency and Fermi velocity", "method": {"name": "r²SCAN", "program": "The DFT code and BoltzTraP2 26.3.1", "known_error": "In our tests on 28 metals, its plasma frequencies missed the measured ones by 13% in the median and were mostly too high, most of all in the magnets Fe and FeSn, at 1.7 and 2.6 times the measured."}, "notes": ["BoltzTraP2 interpolated the bands from 299 irreducible k-points. The sums over the Fermi surface are at 300 K, without spin–orbit coupling. The plasma frequency is Drude's, unscreened. All electrons are taken to have one mean free path λ, which isn't calculated. Correlations that make electrons heavier are left out."], "structure": {"cell": {"a": 4.222, "c": 14.505}, "sites": [["Pd", "3a", 0, 0, 0], ["Pt", "6c", 0, 0, 0.2188], ["Ga", "6c", 0, 0, 0.4013]], "relaxed_in": "r²SCAN", "starting_structure": "a calculated one from the Alexandria database"}, "values": {"plasma_frequency_eV": 6.09, "rms_fermi_velocity_1e5_m_per_s": 10.4, "resistivity_times_mean_free_path_1e-16_ohm_m2": 14.3, "lowest_plasma_frequency_eV": 4.7, "highest_plasma_frequency_eV": 6.68, "resistivity_times_mean_free_path_along_best_axis_1e-16_ohm_m2": 12.1, "resistivity_times_mean_free_path_along_worst_axis_1e-16_ohm_m2": 21.8}, "ground_state": {"method": "r²SCAN", "program": "dft", "energy_above_hull_meV_per_atom": 58, "magnetic_order": "none"}, "notes_on_the_results": {"notes": ["The plasma frequency is 6.68 eV in the ab plane and 4.70 along c, with a root mean square of 6.09. On their own k-mesh, these sums have 0.20 states per eV and atom at the Fermi level.", "The resistivity times λ is 12.1 × 10⁻¹⁶ Ω m² in the ab plane and 21.8 along c, with a harmonic mean of 14.3."]}, "run_times": {"this_property": ["r²SCAN single point with band energies, 3 runs (5 atoms, 675 k-points): from 14 s (bands at 146 k-points) to 29 s (bands at 320 k-points) on 4 vCPUs (Intel Xeon), summing to 72 s.", "BoltzTraP2, band interpolation and Boltzmann transport, 2 runs (5 atoms, 4 bands): 9 s (146 irreducible k-points) and 11 s (299 irreducible k-points) on 4 vCPUs (Intel Xeon).", "Together these used 6.1 vCPU-minutes."]}}